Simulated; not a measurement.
{"formula": "Sc2Se2S", "space_group": "C2/m", "property": "point defect", "of": {"defect": "interstitial H"}, "method": {"name": "HSE06 supercell at one k-point, with the atoms held where r²SCAN left them after a search in PBEsol, and corrected for its size", "program": "VASP 6.6.1, with our DFT code for the band gap and the permittivities, and pydefect 0.10.1 for the correction", "known_error": "Hydrogen's levels were 0.09 eV from measured ones on average in eight semiconductors."}, "notes": ["Charges from +1 to −1 were calculated, in a supercell of 50 atoms whose images lie 10.5 Å apart. There, at one mean-value k-point, away from Γ, VASP relaxed eleven defect structures with PBEsol, and then, with r²SCAN, the best at each charge that the defect held. A relaxation stops, often at its first step in the second functional, once it is predicted to gain under 4 meV more in the first or 8 meV in the second, and that gain is counted. One that runs out of steps may have up to 50 meV left. The size correction (after Kumagai and Oba) uses a static permittivity of 21 to 25 by axis.", "Only its likeliest places were calculated, so a lower one may have been missed. Only the nearest neighbours are listed, so longer bonds may be left out."], "caution": "Some of these results are doubtful; see the notes after them.", "structure": {"cell": {"a": 6.524, "b": 11.458, "c": 6.487, "beta": 107.19}, "sites": [["Sc", "2a", 0, 0, 0], ["Sc", "2d", 0, 0.5, 0.5], ["Sc", "4g", 0, 0.3376, 0], ["Se", "8j", 0.2422, 0.164, 0.252], ["S", "4i", 0.2746, 0, 0.7685]], "relaxed_in": "r²SCAN", "starting_structure": "a calculated one, made by putting other elements into a structure from the Materials Project or the Crystallography Open Database and relaxing it with the learned potential PET-OMat"}, "values": {"host_band_gap_eV": 1.53, "stable_charges": [1, -1], "further_charges_may_be_stable": true, "transition_levels": [{"charges": "+1/-1", "above_valence_band_eV": 1.48, "below_conduction_band_eV": 0.05}]}, "ground_state": {"method": "r²SCAN", "program": "our DFT code", "energy_above_hull_meV_per_atom": 8, "magnetic_order": "none"}, "notes_on_the_results": {"notes": ["VASP then ran HSE06 on three of the defect's structures and on the perfect cell, with the atoms held. Those are the states that were stable in r²SCAN or might become so, and the hybrid hasn't tested any other charge. The valence-band top is the perfect cell's highest level, moved by r²SCAN's step from its k-point to the true top, and the gap of 1.5 eV is HSE06's by our DFT code.", "As the Fermi level rises through the gap, the defect's charge goes from +1 to −1. (+1/−1) lies 1.48 eV above the valence-band top and 0.05 eV below the conduction-band bottom. It takes more than one electron at once, but there the charge 0 lies 0.04 eV higher by a hydrogen-like estimate, so near that a negative U isn't shown.", "Counting from the valence-band top, the study from r²SCAN's energies, in the same gap, has (+1/−1) at 1.35 eV.", "At a charge of +1, it has 1 S at 1.37 Å. At a charge of −1, it has 3 Sc at 2.01 to 2.07 Å and 1 Se at 2.43 Å.", "The level (+1/−1) lies so near the conduction-band bottom that the charge −1 may not be stable.", "The remaining notes are on the crystal's structure and ground state.", "At its size, the gap in r²SCAN is typically 20 to 40% too narrow, by our tests, and can be under half the real one."]}, "run_times": {"this_property": ["Our DFT code, r²SCAN single point (10 atoms, 36 k-points): 5 s on 4 vCPUs (AMD EPYC 9R45).", "Our DFT code, HSE06 single point with band energies (10 atoms, 80 k-points, bands at 2 k-points): 2.6 min on 16 vCPUs (Intel Xeon).", "Our DFT code, r²SCAN single point with band energies (10 atoms, 100 k-points, bands at 4 k-points): 13 s on 4 vCPUs (Intel Xeon 6975P-C).", "Our DFT code, r²SCAN DFPT Γ-point phonons, permittivity and Born charges with their ground state (10 atoms, 80 k-points, further k-points of its own for the field's response): 3.5 min on 4 vCPUs (Intel Xeon Gold 6455B).", "pydefect, finite-size charge corrections, 13 runs: 2 to 3 s each on 4 vCPUs, summing to 27 s.", "Its runs, timed or not, include those on the perfect crystal, and the semilocal search for the defect's structures."]}}